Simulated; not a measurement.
{"title": "On fluorinated anatase TiO₂(101), with 10.3 F per nm², one Ti atom takes 3 CH₃ in exchange for the surface's halide", "sort": "ligand exchange", "process": "A model of a step in thermal atomic layer etching. Materials and reagents are varied systematically, so this pair needn't be a known or workable etch.", "surface": "fluorinated anatase TiO₂(101), with 10.3 F per nm². The reacting atom is one of the top Ti atoms, chosen for its bonds to F. It starts with 4 O and 2 F as neighbours, of which 1 F is terminal.", "notation": "Each energy is that of its equation's right side less the left, so it's negative where energy is released. What isn't in square brackets is a gas.", "series": [{"series": "On fluorides and fluorinated surfaces, a metal atom takes 3 CH₃ in exchange for the surface's halide", "what_changes": "the surface", "here": "fluorinated anatase TiO₂(101), with 10.3 F per nm²"}, {"series": "On fluorinated anatase TiO₂(101), with 10.3 F per nm², one Ti atom takes 3 of an anionic ligand in exchange for the surface's halide", "what_changes": "the ligand", "here": "CH₃"}, {"series": "On fluorinated anatase TiO₂(101), with 10.3 F per nm², one Ti atom takes one CH₃ after another", "what_changes": "their number", "here": 3}], "method": {"slab": "The slab was cut from the bulk crystal, with 4 corrugated layers, of which the lowest is held. Some of the top layer's O were each exchanged for two F, at places that were sought with the learned potential PET-MAD and ranked in r²SCAN+rVV10. Its back has the same ending, which is held too. For this record DFT relaxed all but the 42 held atoms of the slab's 156 (Ti₄₈O₈₄F₂₄), in a periodic cell of 11.33 by 10.25 Å at 90° (1.16 nm²) that is 35 Å high.", "dft": "Plane-wave PAW DFT in our DFT code, with a cutoff of 570 eV (around which the plane waves fade out), a 2×2 mesh of k-points shifted from Γ by 0.5 and 0.5 of a step, Gaussian smearing of 0.02 eV and a dipole correction. Each gas is one molecule in a box, at the same cutoff. Structures were converged on r²SCAN+rVV10's own forces, to 0.03 eV/Å unless a doubt says otherwise, by our optimiser, in which a learned potential only chooses the next point. Each energy is then a single point with a search for lower electronic states, magnetic ones included. The values in HSE06-D3(BJ), rev-vdW-DF2, RPBE and ωB97M-V are such single points on r²SCAN+rVV10's structures, and not those methods' own minima or saddles. RPBE has no dispersion term, so can put a state that dispersion binds, as it does a large adsorbed molecule, far too high.", "search": "Each changed surface was searched with the potential PET-MAD-S 1.6, learned from r²SCAN without spin, with D3(BJ) added, in 432 to 576 relaxations from random starts, short hot dynamics, ligands placed anew and hops of anions. Only forms in which every ligand is whole and bonded to the reacting atom, and no other metal atom has moved by over 1.6 Å, were counted. Those counts include a deeper search, from new starts and with more moves of anions, for the surface with 2 CH₃ on its Ti atom and 2 F fewer, the surface with 3 CH₃ on its Ti atom and 3 F fewer and the surface without its Ti atom and 4 F. The vacancy was also searched without the limit on moves, which found nothing over 0.1 eV below the given form. More starts were then made from these states' forms and their relatives' (with other ligands, or more or fewer, on this slab or a like one), and most were first relaxed and ranked with a second learned potential. Such a start led DFT to the given form of [the surface with 3 CH₃ on its Ti atom and 3 F fewer] and [the surface without its Ti atom and 4 F]. This record's counts and times leave out that ranking, and the starts that weren't kept. Molecules' shapes and spins were searched with the learned potential OrbMol-v2. DFT relaxed the lowest one or few of each, and its own lowest is given. A lower form may exist."}, "known_errors": ["This sort missed our check against the temperatures at which chlorosilanes and TiCl₄ begin to etch fluoride powders, which tests only an order. Over 17 cases, the energy of an atom's whole removal from one flat face in r²SCAN+rVV10 put 28 of 38 like pairs (74%) in the measured order, where the mark was 75% and chance gives 50%. Those cases rest on seven slabs, and no other ligand or sort of surface was tested.", "A search with twice the effort and another seed led DFT to a form of one of the changed surfaces over 0.1 eV lower in 11 of 46 repeated cases (by up to 1.33 eV). Those repeats were made without any deeper search. On halides, slabs with 1.5 to 2.1 times the atoms changed 12 cases' energies by 0.076 eV on average (2.1% of their mean size), and by at most 0.22. VASP, on the same structures and where it found the same total moments, changed 26 cases' energies by 0.035 eV on average (1.3% of their mean size), and by at most 0.18. A finer k-mesh changed 24 cases' energies by 0.007 eV on average (0.2% of their mean size), and by at most 0.08.", "With two or more ligands on the atom, one search alone can miss a far lower form. ", "Molecules and crystals passed our check of the changes between like cases, against measured or tabulated enthalpies, which include the vibrations that these energies lack. r²SCAN+rVV10's mean errors, with their shares of the enthalpies' mean size, were 0.17 eV (5%) for 19 sublimations of halides, 0.10 eV (9%) for 13 gaseous dimers and adducts, 0.31 eV (33%) for 9 gas reactions that each exchange two to four F for Cl (half of it from InF₃ alone) and 0.33 eV (35%) for 4 reactions that form gaseous acetylacetonates. In the first two groups its values mostly lie above the enthalpies. On r²SCAN+rVV10's structures the four shares were 4, 8, 50 and 52% in HSE06-D3(BJ); 11, 10, 39 and 46% in rev-vdW-DF2; 43, 42, 41 and 53% in RPBE; 4, 5, 35 and 24% in ωB97M-V.", "Energies are electronic ones, extrapolated to no smearing, with no zero-point, thermal or entropy terms and no spin–orbit coupling. They hold for this slab and coverage, and the slab's size wasn't varied for this case.", "These are differences between minima. No barrier was calculated, nor any decomposition of the ligands, and each gas is the one written molecule, though some would condense or form larger ones."], "values": [{"quantity": "energy to take up the last ligand from its acid", "definition": "[the surface with 2 CH₃ on its Ti atom and 2 F fewer] + CH₄ → [the surface with 3 CH₃ on its Ti atom and 3 F fewer] + HF", "eV": {"r²SCAN+rVV10": 3.59, "HSE06-D3(BJ)": 3.51, "rev-vdW-DF2": 3.29, "RPBE": 2.83, "ωB97M-V": 3.5}, "agreement": "The 4 methods with dispersion agree on the sign, and span 0.30 eV, or 8% of r²SCAN+rVV10's value. RPBE, without dispersion, has the same sign as r²SCAN+rVV10."}, {"quantity": "energy for the atom to leave with its ligands", "definition": "[the surface with 3 CH₃ on its Ti atom and 3 F fewer] → [the surface without its Ti atom and 4 F] + TiF(CH₃)₃", "eV": {"r²SCAN+rVV10": 2.18, "HSE06-D3(BJ)": 2.29, "rev-vdW-DF2": 1.75, "RPBE": 0.09, "ωB97M-V": 2.17}, "agreement": "The 4 methods with dispersion agree on the sign, and span 0.54 eV, or 25% of r²SCAN+rVV10's value. RPBE, without dispersion, has the same sign as r²SCAN+rVV10."}, {"quantity": "energy for the atom to leave as its plain halide", "definition": "[the starting surface] → [the surface without its Ti atom and 4 F] + TiF₄", "eV": {"r²SCAN+rVV10": 3.5, "HSE06-D3(BJ)": 3.53, "rev-vdW-DF2": 2.78, "RPBE": 1.11, "ωB97M-V": 3.47}, "agreement": "The 4 methods with dispersion agree on the sign, and span 0.75 eV, or 21% of r²SCAN+rVV10's value. RPBE, without dispersion, has the same sign as r²SCAN+rVV10."}, {"quantity": "energy of the whole removal from this site", "definition": "[the starting surface] + 3 CH₄ → [the surface without its Ti atom and 4 F] + TiF(CH₃)₃ + 3 HF", "eV": {"r²SCAN+rVV10": 10.37, "HSE06-D3(BJ)": 9.95, "rev-vdW-DF2": 9.51, "RPBE": 7.83, "ωB97M-V": 9.99}, "agreement": "The 4 methods with dispersion agree on the sign, and span 0.86 eV, or 8% of r²SCAN+rVV10's value. RPBE, without dispersion, has the same sign as r²SCAN+rVV10."}, {"quantity": "energy to take up the last ligand from another reagent", "definition": "[the surface with 2 CH₃ on its Ti atom and 2 F fewer] + Al(CH₃)₃ → [the surface with 3 CH₃ on its Ti atom and 3 F fewer] + AlF(CH₃)₂", "eV": {"r²SCAN+rVV10": 1.42, "HSE06-D3(BJ)": 1.47, "rev-vdW-DF2": 1.19, "RPBE": 0.77, "ωB97M-V": 1.38}, "agreement": "The 4 methods with dispersion agree on the sign, and span 0.28 eV, or 20% of r²SCAN+rVV10's value. RPBE, without dispersion, has the same sign as r²SCAN+rVV10."}, {"quantity": "energy of the whole removal from this site by that reagent", "definition": "[the starting surface] + 3 Al(CH₃)₃ → [the surface without its Ti atom and 4 F] + TiF(CH₃)₃ + 3 AlF(CH₃)₂", "eV": {"r²SCAN+rVV10": 3.86, "HSE06-D3(BJ)": 3.83, "rev-vdW-DF2": 3.2, "RPBE": 1.65, "ωB97M-V": 3.65}, "agreement": "The 4 methods with dispersion agree on the sign, and span 0.66 eV, or 17% of r²SCAN+rVV10's value. RPBE, without dispersion, has the same sign as r²SCAN+rVV10."}], "notes": ["In the search for the surface with 2 CH₃ on its Ti atom and 2 F fewer, the learned potential met a form 2.63 eV below its own lowest, in which a ligand broke up or bonded to another atom than a metal's, and which DFT didn't calculate. That form was passed over, so the state may be metastable.", "In the search for the surface with 3 CH₃ on its Ti atom and 3 F fewer, the learned potential met a form 3.68 eV below the given one, in which a ligand broke up or bonded to another atom than a metal's, and which DFT didn't calculate. That form was passed over, so the state may be metastable.", "With 3 CH₃, the Ti atom has moved 2.0 Å from its site, and is already partly removed.", "Around the vacancy, 1 of the surface's own O has changed site. That state's energy includes this, on which the methods can differ much."], "states": {"about": "All of these are r²SCAN+rVV10's, unless a key names another method. An atom's number is its place in the cell, and a bonded neighbour is any atom within about 1.3 times the sum of the covalent radii. A slab's gap and edges are those of the whole thin slab at its k-points, surface states and underside included, so they aren't the material's own. Those points omit Γ, so they can overstate even the slab's gap, and serve only to compare states. Where a molecule has no bound empty level, its LUMO is a state of its box. The dipole is the whole cell's, and is positive where its positive end is on top. Numbers differ from state to state. Positions are those of the reacting atom, its ligands and their bonded neighbours, or of the atoms around a vacancy, with the vacuum along +z.", "each": [{"state": "the starting surface", "formula": "Ti₄₈O₈₄F₂₄", "bonded_neighbours_Å": {"Ti144": "F156 1.75, F150 1.99, O138 1.93, O137 1.93, O131 1.97, O118 2.07"}, "bonds_that_tie_it_to_the_surface_Å": {"Ti144": [1.93, 1.93, 1.97, 1.99, 2.07]}, "bader_charges_e": {"Ti144": 2.42}, "gap_eV": {"r²SCAN+rVV10": 2.98, "HSE06-D3(BJ)": 4.13}, "band_edges_from_the_vacuum_eV": {"r²SCAN+rVV10": {"highest_filled": -9.61, "lowest_empty": -6.63}, "HSE06-D3(BJ)": {"highest_filled": -10.48, "lowest_empty": -6.35}}, "dipole_e_Å": -0.02, "positions_Å": "O118 7.54 7.32 17.61; O131 7.54 4.38 18.50; O137 9.43 5.88 19.04; O138 5.65 5.88 19.03; Ti144 7.54 6.17 19.33; F150 7.54 8.07 19.91; F156 7.54 5.75 21.02"}, {"state": "the surface with 2 CH₃ on its Ti atom and 2 F fewer", "formula": "Ti₄₈C₂H₆O₈₄F₂₂", "other_starts_relaxed_by_dft_lie_higher_by_eV": [0.0], "bonded_neighbours_Å": {"Ti144": "O138 1.92, O137 1.92, O131 1.96, O118 2.06, C155 2.09, C159 2.38"}, "bonds_that_tie_it_to_the_surface_Å": {"Ti144": [1.92, 1.92, 1.96, 2.06]}, "ligands'_bonds_to_metal_atoms_Å": ["CH₃: C155–Ti144 2.09", "CH₃: C159–Ti124 2.21, C159–Ti144 2.38"], "rise_from_its_starting_place_Å": -0.03, "bader_charges_e": {"Ti144": 2.21, "C155": -0.41, "C159": -0.6, "sum over the ligands": -0.78}, "gap_eV": {"r²SCAN+rVV10": 1.51, "HSE06-D3(BJ)": 2.51}, "dipole_e_Å": 0.29}, {"state": "the surface with 3 CH₃ on its Ti atom and 3 F fewer", "formula": "Ti₄₈C₃H₉O₈₄F₂₁", "other_starts_relaxed_by_dft_lie_higher_by_eV": [0.28, 0.34, 0.44, 0.44], "bonded_neighbours_Å": {"Ti144": "F150 1.91, O138 1.93, C154 2.04, C162 2.07, C158 2.41"}, "bonds_that_tie_it_to_the_surface_Å": {"Ti144": [1.91, 1.93]}, "ligands'_bonds_to_metal_atoms_Å": ["CH₃: C154–Ti144 2.04", "CH₃: C158–Ti140 2.22, C158–Ti144 2.41", "CH₃: C162–Ti144 2.07"], "rise_from_its_starting_place_Å": 1.47, "bader_charges_e": {"Ti144": 2.07, "C154": -0.47, "C158": -0.51, "C162": -0.42, "sum over the ligands": -1.13}, "gap_eV": {"r²SCAN+rVV10": 1.71, "HSE06-D3(BJ)": 2.75}, "band_edges_from_the_vacuum_eV": {"r²SCAN+rVV10": {"highest_filled": -7.01, "lowest_empty": -5.3}, "HSE06-D3(BJ)": {"highest_filled": -7.67, "lowest_empty": -4.93}}, "dipole_e_Å": 0.85, "positions_Å": "O138 5.67 5.82 19.13; Ti140 3.74 6.11 19.16; Ti144 6.23 6.62 20.80; F150 7.30 8.01 20.06; C154 7.48 5.31 21.72; H155 7.36 5.36 22.81; H156 7.31 4.28 21.38; H157 8.50 5.61 21.45; C158 4.07 5.67 21.31; H159 3.41 6.27 21.93; H160 3.55 4.74 21.02; H161 4.87 5.27 21.95; C162 5.60 7.88 22.32; H163 5.23 7.33 23.19; H164 6.54 8.39 22.58; H165 4.87 8.62 22.01"}, {"state": "CH₄", "formula": "CH₄", "bonded_neighbours_Å": {"H1": "C2 1.09"}, "bader_charges_e": {"H1": -0.01, "C2": 0.02}}, {"state": "HF", "formula": "HF", "bonded_neighbours_Å": {"H1": "F2 0.92"}, "bader_charges_e": {"H1": 0.72, "F2": -0.72}}, {"state": "the surface without its Ti atom and 4 F", "formula": "Ti₄₇O₈₄F₂₀", "other_starts_relaxed_by_dft_lie_higher_by_eV": [0.09, 0.11, 0.27], "bonded_neighbours_Å": {"F151": "Ti123 1.98, Ti141 2.00", "O138": "Ti121 1.79, Ti140 1.85", "O118": "Ti124 1.79, Ti108 1.86", "O131": "Ti123 1.77, Ti121 1.84", "Ti123": "O131 1.77, O111 1.88, O115 1.97, O130 2.08, F151 1.98, F147 1.98", "Ti124": "O114 1.78, O118 1.79, O129 1.93, O127 1.93, O135 2.14", "Ti140": "O120 1.80, O137 1.84, O138 1.85, O134 1.94, O128 2.07", "Ti141": "F148 1.76, F151 2.00, F144 2.04, O134 1.86, O130 1.89, O117 2.06"}, "gap_eV": {"r²SCAN+rVV10": 2.94, "HSE06-D3(BJ)": 4.1}, "dipole_e_Å": 0.5, "positions_Å": "O118 18.85 7.41 17.59; Ti123 9.31 3.95 18.30; Ti124 18.87 9.12 18.12; O131 7.54 3.99 18.49; O138 16.89 5.73 19.19; Ti140 15.12 6.24 19.05; Ti141 11.41 6.06 19.31; F151 9.44 5.80 19.01"}, {"state": "TiF(CH₃)₃", "formula": "TiC₃H₉F", "bonded_neighbours_Å": {"Ti1": "F2 1.76, C11 2.06, C3 2.06, C7 2.06"}, "bader_charges_e": {"Ti1": 2.03, "F2": -0.66, "C3": -0.47, "C7": -0.47, "C11": -0.47}, "homo_lumo_gap_eV": {"r²SCAN+rVV10": 4.08, "HSE06-D3(BJ)": 5.43}, "positions_Å": "Ti1 8.36 8.38 8.05; F2 9.58 7.75 6.94; C3 6.80 7.04 8.26; H4 6.37 6.80 7.28; H5 7.16 6.11 8.72; H6 6.03 7.48 8.90; C7 9.17 8.71 9.91; H8 8.39 9.06 10.59; H9 9.61 7.79 10.32; H10 9.96 9.47 9.86; C11 7.58 10.16 7.36; H12 8.38 10.89 7.18; H13 7.04 10.00 6.43; H14 6.89 10.56 8.11"}, {"state": "TiF₄", "formula": "TiF₄", "bonded_neighbours_Å": {"Ti1": "F4 1.75, F5 1.75, F3 1.75, F2 1.75"}, "bader_charges_e": {"Ti1": 2.42, "F5": -0.61}}, {"state": "Al(CH₃)₃", "formula": "AlC₃H₉", "bonded_neighbours_Å": {"Al1": "C2 1.95, C10 1.95, C6 1.95"}, "bader_charges_e": {"Al1": 2.35, "C10": -0.75}}, {"state": "AlF(CH₃)₂", "formula": "AlC₂H₆F", "bonded_neighbours_Å": {"Al1": "F2 1.66, C3 1.94, C7 1.94"}, "bader_charges_e": {"Al1": 2.41, "F2": -0.89, "C7": -0.77}}]}, "run_times": ["r²SCAN+rVV10 relaxation in our DFT code, with the learned potential PET-MAD choosing the steps, 16 runs (151 to 165 atoms): 128 to 1,151 s each on 16 vCPUs (AMD EPYC, AMD EPYC 9755, Intel Xeon).", "r²SCAN+rVV10 single point in our DFT code, with a search for lower electronic states, 16 runs (151 to 165 atoms): 358 to 1,857 s each on 16 vCPUs (AMD EPYC, AMD EPYC 9755, Intel Xeon).", "search for low forms with the learned potential PET-MAD and D3(BJ), 9 runs (151 to 165 atoms): 1,476 to 4,584 s each on 16 vCPUs (AMD EPYC, Intel Xeon).", "search for low forms with the learned potential PET-MAD and D3(BJ) (156 atoms): 3,564 s on 32 vCPUs (AMD EPYC).", "rev-vdW-DF2 single point in our DFT code, with a search for lower electronic states, 5 runs (151 to 165 atoms): 239 to 464 s each on 16 vCPUs (AMD EPYC, AMD EPYC 9755, Intel Xeon).", "RPBE single point in our DFT code, with a search for lower electronic states, 5 runs (151 to 165 atoms): 280 to 441 s each on 16 vCPUs (AMD EPYC, AMD EPYC 9755).", "HSE06-D3(BJ) single point in our DFT code, with a search for lower electronic states (156 atoms): 48 s on one H200.", "ωB97M-V single point in our DFT code, with a search for lower electronic states (156 atoms): 125 s on one H200.", "HSE06-D3(BJ) single point in our DFT code, with a search for lower electronic states, 4 runs (151 to 165 atoms): 54 to 56 s each on one H100.", "ωB97M-V single point in our DFT code, with a search for lower electronic states, 4 runs (151 to 165 atoms): 136 to 185 s each on one H100.", "search for a molecule's low forms with the learned potential OrbMol-v2, 6 runs (2 to 14 atoms): 12 to 28 s each on 8 vCPUs (AMD EPYC, Intel Xeon).", "r²SCAN+rVV10 relaxation of a molecule in our DFT code, with the learned potential OrbMol-v2 choosing the steps, 6 runs (2 to 14 atoms): 12 to 35 s each on 16 vCPUs (AMD EPYC).", "r²SCAN+rVV10 single point of a molecule in our DFT code, with a search for lower electronic states, 6 runs (2 to 14 atoms): 32 to 72 s each on 8 vCPUs (AMD EPYC).", "rev-vdW-DF2 single point of a molecule in our DFT code, with a search for lower electronic states, 6 runs (2 to 14 atoms): 18 to 38 s each on 8 vCPUs (AMD EPYC).", "RPBE single point of a molecule in our DFT code, with a search for lower electronic states, 6 runs (2 to 14 atoms): 9 to 20 s each on 8 vCPUs (AMD EPYC).", "HSE06-D3(BJ) single point of a molecule in our DFT code, with a search for lower electronic states, 4 runs (2 to 13 atoms): 19 to 41 s each on 8 vCPUs (AMD EPYC).", "ωB97M-V single point of a molecule in our DFT code, with a search for lower electronic states, 2 runs (2 to 5 atoms): 66 to 72 s each on 8 vCPUs (AMD EPYC).", "HSE06-D3(BJ) single point of a molecule in our DFT code, with a search for lower electronic states (14 atoms): 37 s on 16 vCPUs (AMD EPYC).", "ωB97M-V single point of a molecule in our DFT code, with a search for lower electronic states (14 atoms): 93 s on 16 vCPUs (AMD EPYC).", "HSE06-D3(BJ) single point of a molecule in our DFT code, with a search for lower electronic states (5 atoms): 11 s on one H200.", "ωB97M-V single point of a molecule in our DFT code, with a search for lower electronic states, 3 runs (5 to 13 atoms): 10 to 19 s each on one H200.", "a run of our DFT code that needed more memory, 2 runs (10 to 13 atoms): 31 to 49 s each on 8 vCPUs (AMD EPYC)."]}